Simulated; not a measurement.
{"property": "capture of carriers at a defect's level", "host": "β-Ga₂O₃", "formula": "Ga2O3", "space_group": "C2/m", "defect": "Ge on a site of Ga next to a vacancy of Ga", "symbol": "Ge_Ga–v_Ga", "level": "(+1/0)", "lies_on": "site 1 of Ga's 2 kinds (4 O at a mean 1.84 Å in the crystal) and site 1 of Ga's 2 kinds (4 O at a mean 1.84 Å in the crystal)", "method": "Every value is calculated by DFT, and not measured, in our plane-wave PAW DFT code. Each is under its method's name: the screened hybrid HSE06; DD-r²SCAN, which is r²SCAN with a share of 1/ε∞ = 0.265 of unscreened exact exchange; the middle-range hybrid HISS; or plain r²SCAN, whose gap is too narrow. The cell has 170 sites, on r²SCAN's lattice, with one mean-value k-point and smooth cutoffs centred on 510 eV (HSE06 and HISS) and 540 eV (DD-r²SCAN and r²SCAN). Each charge's start came from a search of many sites, shapes and spins in r²SCAN and HSE06, on an earlier build, or from further HSE06 relaxations that bettered it. HSE06 relaxed those starts. To find two states that a downhill path joins, one charge's structure is then given the other charge and relaxed. Each method relaxed both states at those spins, and followed each along the line through the minima, with closed shells kept unpolarised. Lower electronic states were searched for at both minima's structures, and not at the other points. The points take a looser SCF tolerance than the default, which moved a test's energy by under 0.2 meV. Where the carrier leaves its orbital on the defect, the difference of the two curves is extended as a straight line. Levels have Kumagai and Oba's correction (Phys. Rev. B 89, 195205), and count from that method's own band edges. The ions beyond the cell are added, as a second vibration that a point charge displaces, to the relaxation energies, Huang–Rhys factors, light, barriers and cross-sections. Cross-sections follow Alkauskas, Yan and Van de Walle (Phys. Rev. B 90, 075202), on each method's anharmonic curves. All take HSE06's electron–phonon coupling with the bands within 26 meV of the edge, uncorrected for the cell's charge, and a point charge's Sommerfeld factor at HSE06's harmonic mean mass. That analysis is by our own code. There is no spin–orbit coupling, dispersion term, vibrational entropy or narrowing of the gap by vibrations.", "lab_check": {"result": "This kind missed most of the marks that were set before it was compared with measurements. Only its levels passed. The figures are HSE06's, mostly for Si, Ge and GaN, and no gate oxide or silicon nitride was checked.", "levels": "Passed in HSE06 and DD-r²SCAN, and missed in the other two. 55 of 57 were found, and missed by 0.13 eV on average (10% of the gap), and by up to 0.67. DD-r²SCAN's missed by 0.13, HISS's by 0.18 and r²SCAN's by 0.28. Differences within a host missed by 0.14 eV, which is 90% of their mean size, though those over 0.2 eV had the right sign in 93% of pairs. The only three in oxides (Ga₂O₃ and ZnO) were all about 0.4 eV too shallow (34 to 71% of their depth). HSE06's gaps of GaN and AlN are 8% too narrow, and the other hybrids' 5 to 16% too wide. Oxides' gaps may be further off.", "relaxation_energies": "Missed. 20 were too large by 0.17 eV on average (53% of the measured mean), as an offset and not a factor, and the other hybrids' were larger still. In GaN about 0.07 eV of that comes from how the measured ones are defined. Changes within a host were good to 28%, and those over 0.1 eV had the right sign in 96% of pairs. Ten phonon energies were 37% too low, largely as they leave out the ions beyond the cell.", "light": "Missed. All 16 energies were too low, by 0.45 eV on average (17%; DD-r²SCAN's missed by 12% and HISS's by 11%) and by up to 1.3 in ZnO, though changes over 0.2 eV within a host all had the right sign. Ten widths in GaN were within 11% on average, but their order was unreliable.", "cross_sections": "Missed badly. 30 of 44 got a value. The 16 that release under three times their relaxation energy were off by a median factor of 10, and by up to 10⁵. The other 14 were off by a median factor of about 6,000, and by up to 10¹⁰ or more, nearly all too low, as were all 7 at attractive centres.", "barriers": "Missed. The cross-sections' own had a value for only 11, which missed by 0.02 eV on average, or as much as their size. Of the 16 classical barriers on the curves, 8 were under 0.1 eV, and the rest were 0.12 to 2.3 eV. So a high barrier or a small cross-section here doesn't show that the real capture is slow."}, "known_error": "A random sample, of 69 levels of 25 defects, was repeated in HSE06 in a cell about twice as large, at one k-point. In gaps over 2 eV the levels moved by 0.3% of the gap on average, the relaxation energies by 1.5% of their mean and the barriers by 5% of theirs. In narrower gaps those were 1.3%, 7% and 27%, the last mostly in a few cases. Cross-sections typically moved under twofold, but at worst by over 10⁵ (in Ge). By the later, fuller set of those repeats, about one in nine distances between the minima, and one in seven Huang–Rhys factors, moved by 10% or more. Searching 26 crossings in all coordinates changed their barriers by about 20% of their mean, and lowered 5 by over 0.1 eV. In a small cell, VASP's HSE06 repeated 172 sums of the two relaxation energies to 0.3% of their mean in the wider gaps, and to 0.5% in the narrower. In one more it ended in another electronic state, and was 55% higher. A barrier that rests on an extended curve is rough. Searching 61 defects again, with three times the random moves, found a lower state at 7 of their 183 stable charges (4%).", "definitions": "Q is the mass-weighted distance along the straight line from the higher charge's minimum (x = 0) to the lower's (x = 1). A charge's relaxation energy is its energy at the other's structure above its own minimum. Its phonon energy is from the cell's curvature along Q about that minimum, and its Huang–Rhys factor counts the phonons in its relaxation. A barrier on the curves is the least classical energy at which the two states meet, with the carrier at its band's edge. Tunnelling or a crossing off the line can make a real activation energy far lower, and a repulsive centre's field adds to it. Marcus's is (released − λ)²/4λ, for the mean relaxation energy λ, where the two are within twofold. A capture is inverted if it releases more than the final charge's relaxation energy. Light's energies are vertical ones, between the level and that band's edge. They're given where they lie in the gap and both charges keep the carrier on the defect, and don't show that it glows. A width is at half height, for a Gaussian. It takes one vibration along the line for all those in the cell, and so is narrower than they would give wherever soft and stiff ones both take part. A cross-section is for direct capture by many phonons alone, into one final structure, and is the coefficient over √(3kT/m), with the density-of-states mass. It leaves out capture through excited or hydrogen-like states, other vibrations, Auger capture and light, so a real one can be far larger. The carrier is taken to be in its band, though many oxides trap holes by themselves. A host's atom between the sites, with an empty site beside it, has sometimes just swung aside by about 1 Å, with its bonds whole. A small v is a vacancy.", "notes_with_values_in_HSE06_unless_they_name_another_method": ["In this host HSE06 traps a hole with no defect, about 0.24 eV from its band's edge. So a defect binds one only by as much as its level is deeper than that.", "Some of these results are doubtful; see the notes after them."], "band_gap_eV": {"HSE06": 4.21, "DD-r²SCAN": 5.54, "HISS": 5.39, "r²SCAN": 3.02}, "level_above_valence_band_eV": {"HSE06": 0.35, "DD-r²SCAN": 1.14, "HISS": 0.98}, "distance_between_the_minima_u½Å": {"HSE06": 2.89, "DD-r²SCAN": 3.15, "HISS": 3.26}, "longest_move_of_an_atom_Å": {"HSE06": 0.18, "DD-r²SCAN": 0.2, "HISS": 0.21}, "part_of_each_relaxation_energy_from_ions_beyond_the_cell_eV": 0.3, "states": [{"charge": 1, "net_spin_μB": 1, "structure_in_HSE06": "One Ge lies between the sites, with 6 O at 1.90 to 1.94 Å. A 4-fold site of Ga is empty, 1.83 Å from the Ge. A 4-fold site of Ga is empty, 1.78 Å from the Ge. The two empty sites are 3.61 Å apart.", "relaxation_is_a_rough_one_from_an_extended_curve_in": "HSE06", "relaxation_energy_eV": {"HSE06": 1.07, "DD-r²SCAN": 1.14, "HISS": 1.28}, "phonon_energy_meV": {"HSE06": 28, "DD-r²SCAN": 30, "HISS": 30}, "Huang_Rhys_factor": {"HSE06": 31.0, "DD-r²SCAN": 32.0, "HISS": 36.0}}, {"charge": 0, "net_spin_μB": 2, "structure_in_HSE06": "One Ge lies between the sites, with 6 O at 1.90 to 1.93 Å. A 4-fold site of Ga is empty, 1.80 Å from the Ge. A 4-fold site of Ga is empty, 1.80 Å from the Ge. The two empty sites are 3.61 Å apart.", "relaxation_energy_eV": {"HSE06": 1.38, "DD-r²SCAN": 1.57, "HISS": 1.65}, "phonon_energy_meV": {"HSE06": 35, "DD-r²SCAN": 35, "HISS": 35}, "Huang_Rhys_factor": {"HSE06": 35.0, "DD-r²SCAN": 40.0, "HISS": 42.0}}], "electron_capture": {"reaction": "Ge_Ga–v_Ga(+1) + e⁻ → Ge_Ga–v_Ga(0)", "centre": "attractive", "energy_released_eV": {"HSE06": 3.86, "DD-r²SCAN": 4.4, "HISS": 4.41}, "barrier_rests_on_an_extended_curve_in": "HSE06, DD-r²SCAN and HISS", "Marcus's_barrier_eV": {"HSE06": 1.42, "DD-r²SCAN": 1.7, "HISS": 1.48}, "emitted_light_eV": {"HSE06": 2.48, "DD-r²SCAN": 2.82, "HISS": 2.76}, "its_width_at_0_K_eV": {"HSE06": 0.58, "DD-r²SCAN": 0.59, "HISS": 0.6}, "absorbed_light_that_frees_the_carrier_eV": {"DD-r²SCAN": 5.54}, "doubts_on_the_cross_section": "The coupling along the line is very weak, as it is where symmetry forbids it, so other vibrations, or a band just past the edge, may carry the capture. An attractive centre often captures much faster through its hydrogen-like states.", "direct_multiphonon_cross_section_at_300_K_cm²": {"HSE06": "under 1e-24", "DD-r²SCAN": "under 1e-24", "HISS": "under 1e-24"}, "in_HSE06": {"coupling_eV_per_u½Å": 0.0037, "coupling_taken_at": "Ge_Ga–v_Ga(+1)", "Sommerfeld_factor_at_300_K": 7.7}}, "hole_capture": {"reaction": "Ge_Ga–v_Ga(0) + h⁺ → Ge_Ga–v_Ga(+1)", "centre": "neutral", "energy_released_eV": {"HSE06": 0.35, "DD-r²SCAN": 1.14, "HISS": 0.98}, "barrier_rests_on_an_extended_curve_in": "HSE06, DD-r²SCAN and HISS", "barrier_on_the_curves_eV": {"DD-r²SCAN": 0.01, "HISS": 0.05}, "Marcus's_barrier_eV": {"HSE06": 0.16, "DD-r²SCAN": 0.01, "HISS": 0.04}, "absorbed_light_that_frees_the_carrier_eV": {"HSE06": 1.73, "DD-r²SCAN": 2.72, "HISS": 2.63}, "doubts_on_the_cross_section": "A value over 1.1e-14 cm² passes what s-wave scattering allows at 300 K, so it only shows that the capture is very fast.", "direct_multiphonon_cross_section_at_300_K_cm²": {"HSE06": 2e-16, "DD-r²SCAN": 2.8e-14, "HISS": 6.9e-15}, "its_range_among_the_hybrids_in_decades": 2.1, "in_HSE06": {"coupling_eV_per_u½Å": 0.03, "coupling_taken_at": "Ge_Ga–v_Ga(+1)", "Sommerfeld_factor_at_300_K": 1.0, "coefficient_at_300_K_cm³_per_s": 1.2e-09, "cross_section_cm²": {"150 K": 3.4e-17, "450 K": 5e-16}, "its_activation_energy_near_300_K_eV": 0.07}}, "agreement_between_methods": {"the_level_lies": {"in the gap's lower half": "HSE06, DD-r²SCAN and HISS"}, "the_lower_barrier_on_the_curves_is": {"the hole's": "HSE06, DD-r²SCAN and HISS"}, "the_electron's_capture_is": {"inverted": "HSE06, DD-r²SCAN and HISS"}, "the_hole's_capture_is": {"not inverted": "HSE06 and HISS", "inverted": "DD-r²SCAN"}, "range_of_λ_among_the_hybrids_as_percent_of_its_mean": 18}, "atoms_in_HSE06": {"orbital_that_takes_the_carrier": "By Löwdin's projections at x = 0.5 and one k-point, which can make like atoms differ, it has 62% on O9 (mostly p) and 6% on O8 (mostly p), and 14% on the half of the atoms that is furthest from the defect.", "bonds_and_near_distances_that_change_most_Å_from_+1_to_0": ["O9–Ga2 2.142 → 1.946", "Ga1–O9 2.132 → 1.945", "O10–Ga2 1.987 → 2.134", "Ga1–O11 1.986 → 2.129", "Ga3–O9 1.908 → 1.812", "Ga4–O12 2.158 → 2.092", "O6–O8 3.427 → 3.381", "O7–O5 3.361 → 3.381"], "shortest_distances_between_a_vacancy's_neighbours_Å": ["O–O 2.75 → 2.75 (3.04 in the perfect crystal)", "O–O 2.75 → 2.75 (3.04 in the perfect crystal)", "O–O 2.84 → 2.84 (2.96 in the perfect crystal)", "O–O 2.84 → 2.83 (2.96 in the perfect crystal)", "O–O 2.85 → 2.84 (2.96 in the perfect crystal)", "O–O 2.85 → 2.83 (2.96 in the perfect crystal)"], "columns": "atom | place at x = 0, in Å from the defect's middle | move to x = 1, in Å | moments at x = 0 and 1, in μB | Bader charges likewise", "nearest_atoms": ["Ge1 | 0.01 0.00 0.01 | -0.01 0.00 -0.02 | 0.00 0.00 | 2.59 2.59", "O1 | 0.30 1.37 -1.26 | 0.01 0.00 -0.02 | 0.01 0.01 | -1.32 -1.32", "O2 | 0.30 -1.38 -1.26 | 0.01 0.01 -0.03 | 0.01 0.01 | -1.32 -1.32", "O3 | -0.35 1.37 1.29 | 0.02 0.00 -0.03 | -0.02 0.01 | -1.31 -1.32", "O4 | -0.34 -1.38 1.29 | 0.02 0.00 -0.03 | -0.02 0.01 | -1.31 -1.32", "O5 | 1.90 0.00 0.21 | 0.01 0.00 -0.01 | 0.00 0.00 | -1.35 -1.35", "O6 | -1.22 0.01 -3.51 | 0.00 0.00 -0.01 | 0.88 0.88 | -0.72 -0.72", "O7 | 1.21 -0.01 3.50 | 0.00 0.00 0.01 | 0.88 0.88 | -0.72 -0.72", "O8 | -1.93 0.00 -0.16 | 0.00 0.00 -0.05 | -0.03 0.00 | -1.33 -1.35", "Ga1 | -2.24 -1.61 0.99 | -0.02 0.11 0.12 | -0.01 0.00 | 2.04 2.03", "Ga2 | -2.24 1.61 0.98 | -0.02 -0.11 0.12 | -0.01 0.00 | 2.03 2.03", "O9 | -2.60 -0.01 2.35 | -0.08 0.01 -0.07 | -0.80 0.00 | -0.80 -1.34", "O10 | -2.06 3.03 -0.40 | 0.00 0.00 0.03 | 0.00 0.00 | -1.35 -1.35", "O11 | -2.05 -3.03 -0.39 | 0.00 0.01 0.03 | 0.00 0.00 | -1.35 -1.35", "Ga3 | -2.04 -0.01 4.17 | -0.06 0.00 -0.17 | -0.01 0.00 | 1.98 1.98", "O12 | -4.09 1.48 0.37 | -0.01 0.03 -0.02 | -0.01 0.00 | -1.34 -1.34", "Ga4 | -3.93 3.06 -1.08 | 0.02 -0.02 0.03 | 0.00 0.00 | 2.05 2.05", "O13 | -4.95 -1.49 3.41 | -0.05 -0.03 0.01 | -0.03 0.00 | -1.33 -1.34", "O14 | -4.96 1.51 3.41 | -0.05 0.02 0.01 | -0.02 0.00 | -1.33 -1.34"]}, "curves_in_HSE06": {"columns": "x | Q in u½Å | the cell's energy in eV above its own minimum, of Ge_Ga–v_Ga(+1) | of Ge_Ga–v_Ga(0). Brackets mark a point that the curve leaves out, as one charge's electrons are changing their state there or before it, and a dash one that wasn't obtained.", "points": ["-1.72 | -4.97 | 2.616 | (4.971)", "-1.28 | -3.69 | 1.408 | (3.785)", "-0.85 | -2.45 | 0.607 | (2.990)", "-0.43 | -1.25 | 0.154 | 2.121", "0.00 | 0.00 | 0.000 | 1.088", "0.25 | 0.72 | 0.048 | 0.631", "0.50 | 1.45 | 0.179 | 0.289", "0.75 | 2.17 | (0.340) | 0.075", "1.00 | 2.89 | (0.426) | 0.000", "1.35 | 3.89 | (0.572) | 0.155", "1.67 | 4.84 | – | 0.619", "1.99 | 5.77 | – | 1.421", "2.31 | 6.70 | – | 2.624"]}, "host_crystal": {"primitive_cell_Å": ["0.0000 3.0398 0.0000", "-1.3888 0.0000 5.6410", "6.1283 -1.5199 0.0022"], "supercell_matrix": [[-2, -2, -1], [-4, 1, 0], [1, -1, -2]], "nearest_image_Å": 12.6, "means_over_directions_in_r²SCAN": {"optical_permittivity": 3.78, "static_permittivity": 11.0, "mean_longitudinal_optical_phonon_meV": 80}, "masses_of_one_band_and_valley_in_HSE06": {"electron": {"density_of_states": 0.27, "harmonic_mean": 0.27}, "hole": {"density_of_states": 3.7, "harmonic_mean": 3.6}}}, "notes_on_the_results": {"notes_with_values_in_HSE06_unless_they_name_another_method": ["The level between the two charges' lowest states is at 1.61 eV from the valence band's edge.", "In Ge_Ga–v_Ga(+1), Ge has left its site.", "The search for starts, in HSE06 or r²SCAN, met a state well under its own lowest Ge_Ga–v_Ga(+1), at this charge or another, in which the host had rearranged further or another defect had formed. That state wasn't taken as a start.", "Ge_Ga–v_Ga(+1) has opposed moments, and may be a broken-symmetry stand-in for its true spin state.", "In Ge_Ga–v_Ga(0), Ge has left its site.", "Ge_Ga–v_Ga(0) is never the lowest charge (a negative U), by at least 0.02 eV: +1 and -2 are equal at 1.60 eV from the valence band's edge.", "In HSE06 Ge_Ga–v_Ga(0) changes its electronic state on the way to the conduction band, probably as its remaining hole hops to the carrier's atom. Its curve is extended from before that change.", "In DD-r²SCAN and HISS the carrier changes its orbital on the defect between the minima. The curves keep to one orbital, so barriers beyond that change are less sure.", "In r²SCAN a carrier spread over the cell on relaxing, so there are no values."]}, "run_times": ["HSE06 relaxation and search for lower electronic states in our DFT code, 4 runs (169 atoms): 25 to 57 s each on one H100.", "HSE06 in our DFT code: both charges' relaxations, the points of both curves, and the searches for lower electronic states (169 atoms): 442 s on one H100.", "HSE06 relaxation of the perfect supercell, and band edges in the primitive cell, in our DFT code (170 atoms): 19 s on one H200.", "HSE06 electron–phonon couplings with the band edges in our DFT code (169 atoms): 134 s on one H100.", "DD-r²SCAN in our DFT code: both charges' relaxations, the points of both curves, and the searches for lower electronic states (169 atoms): 547 s on one H100.", "DD-r²SCAN relaxation of the perfect supercell, and band edges in the primitive cell, in our DFT code (170 atoms): 17 s on one H200.", "HISS in our DFT code: both charges' relaxations, the points of both curves, and the searches for lower electronic states (169 atoms): 467 s on one H100.", "HISS relaxation of the perfect supercell, and band edges in the primitive cell, in our DFT code (170 atoms): 51 s on one H200.", "r²SCAN in our DFT code: both charges' relaxations, the points of both curves, and the searches for lower electronic states (169 atoms): 1,718 s on 32 vCPUs (AMD EPYC 9755).", "r²SCAN relaxation of the perfect supercell, and band edges in the primitive cell, in our DFT code (170 atoms): 20 s on 32 vCPUs (AMD EPYC)."]}